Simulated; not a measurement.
{"material": "Sm on CdTe(001)", "family": "semiconductors under one contact", "design": {"semiconductor": "CdTe", "face": "(001)", "contact": "Sm"}, "name": "Sm on CdTe(001)", "semiconductor": "CdTe", "semiconductor_face": "(001)", "contact": "Sm", "contact_structure": "double hcp", "contact_space_group": "P6_3/mmc", "spin": "none, so any magnetic order is left out", "terminating_element": null, "segregated_element": null, "method": "Periodic cells of alternating semiconductor and contact, each with two interfaces and its own orientation of the contact, which takes the strain. The learned potential PET-MAD chose each cell's endings and arrangement. Our DFT code then relaxed all but the semiconductor's middle in r²SCAN (PAW, 480 eV). A barrier joins r²SCAN's Fermi level to the bulk's HSE06 band edges through the electrostatic potential in that middle, with spin–orbit coupling in the valence edge. It and the interface energy are means of the cell's two interfaces. The interface energy is against the bulk semiconductor and the strained contact, whose strain energy is the learned potential's, at the chemical potentials given, which are in the middle of any range that is left free, and against the pure element for any added atoms. That with no reservoir has each cell at the potentials that favour it least, of those that the two crystals allow. A relaxation has settled once its forces are under 0.12 eV/Å and the next step promises under 0.03 eV, or once they are under 0.35 eV/Å and two steps have gained under 0.03 eV.", "check_against_measurements": {"summary": "The calculated electron barriers were compared with 84 published values, for cleanly laid metals and a few silicides on 16 semiconductors, and their difference between two semiconductors under one contact was 0.42 eV off (root mean square), or 0.38 eV without two partly finished cases. Diamond, SiC, GaN and ZnO were then set aside, as their barriers had been 0.6 to 1.2 eV off in separate checks of changing the contact, and on the other eleven it was 0.30 eV off, against 0.58 eV for predicting none, with barriers that were 0.16 eV too low on average, and nearly 0.4 eV on ZnS, ZnTe and CdTe. The difference between two contacts on one III–V crystal was worse than predicting none, and so was that between two nitrides or other such compounds on Si or Ge. On Ge, counting a later comparison, six of the seven contacts that were calculated under 0.35 eV measure 0.49 to 0.60. The ordered alloys, InAs, GaSb, AlSb, AlP, BP, BAs, BeTe, CdSe, the polar faces of CdS, compound contacts on any of these but Si and Ge, hole barriers, interface energies and the effect of changing the face are unchecked.", "properties": {"electron barrier": {"bar": "missed, with an error in a change of 0.42 eV, against a bar of 0.40 and 1.50 for predicting no change, once two partly finished cases are counted", "least_change_taken_as_resolved": "0.45 eV"}}, "failed": {"a barrier's change between two contacts on one III–V crystal": "an error in a change of 0.22 eV, against a bar of 0.40 and 0.17 for predicting no change", "a barrier's change between two nitrides or other such compounds on Si or Ge": "an error in a change of 0.36 eV, against a bar of 0.40 and 0.26 for predicting no change"}}, "known_limit": "Where our DFT code holds a lanthanide's 4f shell in the core, it uses pslibrary's PAW files with an added f projector. That projector was set by agreement with VASP, so a repeat in VASP isn't wholly independent.", "notes": ["the 4f electrons of Sm are held in the core, as for a trivalent atom", "every interface is clean and at 0 K; the search lets the outer 3 to 4 Å of each crystal mix, which for a reactive metal can take up most or all of the contact, as that may be only 11 Å thick", "the search is short and can miss the lowest arrangement, and the barriers have no image lowering or band bending", "the k-mesh is shifted to leave out the zone's centre, so states at a band's very edge aren't sampled; a negative barrier means that the Fermi level lies in the band, and its size is rough", "VASP supplied the band edges' small steps from the k-mesh to the true extrema, and the spin–orbit shift", "the learned potential was given Y in place of Sm"], "caution": "Some of these results are doubtful; see the notes after them.", "electron_barrier_eV": -0.2, "hole_barrier_eV": 1.44, "hse06_band_gap_eV": 1.24, "interface_energy_J_per_m2": -2.06, "interface_energy_with_no_reservoir_J_per_m2": -1.72, "values_are": "means over the cells", "cells_without_a_result": 0, "barrier_standard_error_eV": 0.14, "barrier_standard_error_is": "from the 0.14 eV by which such a contact's cells usually scatter", "chemical_potentials_against_the_elements_eV": {"Cd": -0.57, "Te": -0.57, "Sm": 0.0}, "cells": [{"contact_face": "(0001)", "contact_strains_percent": [3.7, -0.2], "area_angstrom2": 107.6, "formula": "Cd35Sm73Te43", "electron_barrier_eV": -0.2, "hole_barrier_eV": 1.44, "interface_energy_J_per_m2": -2.06, "rough_electron_barriers_at_the_semiconductors_upper_and_lower_faces_from_the_field_in_its_middle_eV": [-0.11, -0.29], "depth_of_the_deepest_atom_whose_bonding_differs_from_the_bulks_angstrom": 6.6, "k_mesh": [4, 2, 1], "largest_force_eV_per_angstrom": 0.067, "relaxation_settled": true, "thickest_mixed_layer_angstrom": 5.7, "contact_atoms": 73, "contact_atoms_over_3.6_angstrom_from_the_semiconductors": 39, "structure_from_the_learned_potential": {"lattice_angstrom": [[4.639, 4.639, 0.0], [-13.917, 9.278, 0.0], [-0.056, 1.68, 47.351]], "species": ["Sm", "Sm", "Sm", "Sm", "Sm", "Sm", "Sm", "Sm", "Sm", "Te", "Te", "Te", "Sm", "Sm", "Sm", "Sm", "Sm", "Sm", "Te", "Te", "Cd", "Sm", "Cd", "Sm", "Te", "Cd", "Cd", "Cd", "Sm", "Sm", "Te", "Te", "Te", "Te", "Te", "Cd", "Cd", "Cd", "Cd", "Cd", "Te", "Te", "Te", "Te", "Te", "Cd", "Cd", "Cd", "Cd", "Cd", "Te", "Te", "Te", "Te", "Te", "Cd", "Cd", "Cd", "Cd", "Cd", "Te", "Te", "Te", "Te", "Te", "Cd", "Cd", "Cd", "Cd", "Cd", "Te", "Te", "Te", "Te", "Te", "Cd", "Cd", "Cd", "Cd", "Cd", "Te", "Te", "Te", "Te", "Te", "Cd", "Sm", "Cd", "Cd", "Sm", "Cd", "Cd", "Te", "Sm", "Te", "Sm", "Te", "Sm", "Sm", "Sm", "Sm", "Sm", "Te", "Te", "Te", "Te", "Sm", "Sm", "Sm", "Sm", "Sm", "Sm", "Sm", "Sm", "Sm", "Sm", "Sm", "Sm", "Sm", "Sm", "Sm", "Sm", "Sm", "Sm", "Sm", "Sm", "Sm", "Sm", "Sm", "Sm", "Sm", "Sm", "Sm", "Sm", "Sm", "Sm", "Sm", "Sm", "Sm", "Sm", "Sm", "Sm", "Sm", "Sm", "Sm", "Sm", "Sm", "Sm", "Sm", "Sm", "Sm"], "cartesian_positions_angstrom": [[-0.852, 6.493, -16.654], [-1.692, 2.793, -16.683], [1.748, 4.001, -16.641], [-13.045, 9.498, -16.603], [-6.994, 8.176, -16.546], [-3.065, 9.234, -16.541], [-9.435, 10.824, -16.41], [-10.372, 7.092, -16.313], [-4.283, 5.634, -16.004], [1.198, 6.304, -14.364], [-5.088, 8.799, -14.218], [0.825, 2.189, -14.211], [-10.769, 9.358, -13.506], [3.535, 4.129, -13.471], [-1.647, 7.951, -13.462], [-8.136, 6.755, -13.427], [-1.308, 4.278, -13.453], [-7.518, 10.683, -13.325], [-3.957, 5.629, -12.82], [-12.781, 8.655, -11.359], [2.153, 6.216, -11.418], [-5.166, 7.98, -11.154], [-10.228, 11.178, -11.054], [0.552, 2.43, -11.084], [-7.157, 4.928, -11.004], [-8.318, 8.872, -10.978], [-5.666, 11.137, -10.941], [-0.61, 5.635, -10.845], [-4.161, 4.251, -10.118], [-11.576, 9.328, -8.636], [-4.592, 6.778, -8.393], [-9.336, 7.276, -8.294], [-9.249, 11.586, -8.165], [0.154, 2.197, -8.152], [-0.002, 6.748, -8.146], [-6.909, 11.481, -6.501], [-2.339, 6.975, -6.559], [-6.903, 6.931, -6.629], [2.444, 2.434, -6.431], [-2.265, 2.314, -6.555], [-11.598, 9.278, -4.92], [-2.32, 9.278, -4.92], [-6.959, 9.278, -4.92], [2.32, 4.639, -4.92], [-2.32, 4.639, -4.92], [-4.639, 9.278, -3.28], [0.0, 4.639, -3.28], [-4.639, 4.639, -3.28], [-9.278, 9.278, -3.28], [0.0, 0.0, -3.28], [-9.278, 6.959, -1.64], [0.0, 6.959, -1.64], [-4.639, 6.959, -1.64], [-9.278, 11.598, -1.64], [0.0, 2.32, -1.64], [-2.32, 6.959, 0.0], [2.32, 2.32, 0.0], [-2.32, 2.32, 0.0], [-6.959, 6.959, 0.0], [-6.959, 11.598, 0.0], [-2.32, 9.278, 1.64], [2.32, 4.639, 1.64], [-2.32, 4.639, 1.64], [-6.959, 9.278, 1.64], [-11.598, 9.278, 1.64], [0.0, 4.639, 3.28], [-9.278, 9.278, 3.28], [0.0, 0.0, 3.28], [-4.639, 4.639, 3.28], [-4.639, 9.278, 3.28], [0.0, 6.959, 4.92], [-9.278, 11.598, 4.92], [0.0, 2.32, 4.92], [-4.639, 6.959, 4.92], [-9.278, 6.959, 4.92], [2.426, 2.222, 6.512], [-6.944, 6.976, 6.596], [-6.945, 11.45, 6.526], [-2.439, 2.576, 6.548], [-2.329, 7.048, 6.586], [-11.767, 9.106, 8.132], [2.219, 4.7, 8.07], [-6.884, 9.237, 8.332], [-2.345, 9.315, 8.314], [-2.148, 4.834, 8.388], [0.004, 2.274, 8.287], [-9.447, 13.788, 10.152], [-4.839, 9.063, 10.406], [-8.109, 7.724, 10.423], [0.201, 4.446, 10.432], [-3.682, 5.946, 10.612], [-11.206, 7.656, 10.682], [-11.624, 11.524, 11.05], [-6.48, 4.809, 11.194], [-1.761, 2.08, 11.553], [-8.892, 10.518, 12.116], [-1.099, 6.688, 12.357], [-9.292, 6.686, 12.878], [-4.49, 7.372, 13.196], [0.721, 1.765, 13.617], [-2.265, 4.183, 13.733], [1.478, 5.272, 13.921], [-9.693, 12.799, 14.095], [-6.689, 9.468, 14.074], [-6.986, 5.364, 14.296], [-10.573, 9.049, 14.225], [-1.646, 7.054, 15.654], [-7.322, 11.824, 16.194], [-8.255, 8.098, 16.348], [-4.724, 5.672, 16.458], [-4.576, 9.245, 16.438], [-10.987, 11.005, 16.549], [0.08, 3.958, 16.529], [-0.613, 0.515, 16.698], [-3.203, 2.667, 16.716], [0.845, 2.039, 19.46], [1.865, 5.537, 19.473], [-1.902, 4.672, 19.226], [-5.492, 3.527, 19.196], [-4.383, 7.291, 19.458], [-7.846, 6.208, 19.334], [-6.87, 9.778, 19.239], [-10.472, 8.708, 19.265], [-9.381, 12.298, 19.376], [-12.585, 9.207, 22.254], [2.376, 3.543, 22.273], [-1.269, 2.56, 22.23], [-0.29, 6.127, 22.169], [-3.877, 5.094, 22.172], [-2.803, 8.726, 22.215], [-6.447, 7.706, 22.254], [-10.033, 6.63, 22.209], [-8.98, 10.241, 22.226], [0.837, 2.013, 25.111], [1.844, 5.642, 25.06], [-1.775, 4.625, 25.081], [-5.386, 3.594, 25.085], [-4.348, 7.203, 25.106], [-7.945, 6.159, 25.136], [-6.887, 9.787, 25.167], [-10.495, 8.733, 25.124], [-9.468, 12.324, 25.132], [-0.752, 0.512, 27.967], [0.315, 4.084, 27.929], [-3.344, 3.054, 27.897], [-2.316, 6.683, 27.982], [-5.798, 5.74, 28.007], [-4.784, 9.274, 28.129], [-8.445, 8.26, 28.004], [-7.389, 11.949, 28.088], [-10.939, 10.832, 28.067]]}, "structure_relaxed_in_r2scan": {"lattice_angstrom": [[4.639, 4.639, 0.0], [-13.917, 9.278, 0.0], [-0.012, 1.688, 47.688]], "species": ["Sm", "Sm", "Sm", "Sm", "Sm", "Sm", "Sm", "Sm", "Sm", "Te", "Te", "Te", "Sm", "Sm", "Sm", "Sm", "Sm", "Sm", "Te", "Te", "Cd", "Sm", "Cd", "Sm", "Te", "Cd", "Cd", "Cd", "Sm", "Sm", "Te", "Te", "Te", "Te", "Te", "Cd", "Cd", "Cd", "Cd", "Cd", "Te", "Te", "Te", "Te", "Te", "Cd", "Cd", "Cd", "Cd", "Cd", "Te", "Te", "Te", "Te", "Te", "Cd", "Cd", "Cd", "Cd", "Cd", "Te", "Te", "Te", "Te", "Te", "Cd", "Cd", "Cd", "Cd", "Cd", "Te", "Te", "Te", "Te", "Te", "Cd", "Cd", "Cd", "Cd", "Cd", "Te", "Te", "Te", "Te", "Te", "Cd", "Sm", "Cd", "Cd", "Sm", "Cd", "Cd", "Te", "Sm", "Te", "Sm", "Te", "Sm", "Sm", "Sm", "Sm", "Sm", "Te", "Te", "Te", "Te", "Sm", "Sm", "Sm", "Sm", "Sm", "Sm", "Sm", "Sm", "Sm", "Sm", "Sm", "Sm", "Sm", "Sm", "Sm", "Sm", "Sm", "Sm", "Sm", "Sm", "Sm", "Sm", "Sm", "Sm", "Sm", "Sm", "Sm", "Sm", "Sm", "Sm", "Sm", "Sm", "Sm", "Sm", "Sm", "Sm", "Sm", "Sm", "Sm", "Sm", "Sm", "Sm", "Sm", "Sm", "Sm"], "cartesian_positions_angstrom": [[-0.842, 6.477, -16.839], [-1.684, 2.833, -16.775], [1.712, 4.034, -16.748], [-13.084, 9.486, -16.773], [-7.056, 8.141, -16.767], [-3.094, 9.209, -16.732], [-9.448, 10.836, -16.52], [-10.378, 6.983, -16.375], [-4.304, 5.737, -16.056], [1.158, 6.383, -14.435], [-5.102, 8.801, -14.332], [0.82, 2.139, -14.314], [-10.764, 9.302, -13.607], [3.416, 4.157, -13.569], [-1.662, 7.914, -13.55], [-8.007, 6.743, -13.531], [-1.2, 4.339, -13.472], [-7.522, 10.682, -13.425], [-3.961, 5.615, -12.893], [-12.9, 8.669, -11.439], [1.962, 6.057, -11.477], [-5.124, 7.959, -11.162], [-10.288, 11.15, -11.102], [0.467, 2.471, -11.138], [-7.087, 4.898, -10.995], [-8.318, 8.897, -11.039], [-5.647, 11.187, -11.029], [-0.796, 5.63, -10.719], [-4.051, 4.254, -10.089], [-11.573, 9.334, -8.74], [-4.589, 6.793, -8.295], [-9.322, 7.169, -8.292], [-9.241, 11.575, -8.197], [0.127, 2.205, -8.128], [0.015, 6.681, -8.082], [-6.925, 11.488, -6.52], [-2.33, 6.988, -6.561], [-6.944, 6.942, -6.64], [2.442, 2.433, -6.471], [-2.231, 2.317, -6.554], [-11.598, 9.278, -4.92], [-2.32, 9.278, -4.92], [-6.959, 9.278, -4.92], [2.32, 4.639, -4.92], [-2.32, 4.639, -4.92], [-4.639, 9.278, -3.28], [0.0, 4.639, -3.28], [-4.639, 4.639, -3.28], [-9.278, 9.278, -3.28], [0.0, 0.0, -3.28], [-9.278, 6.959, -1.64], [0.0, 6.959, -1.64], [-4.639, 6.959, -1.64], [-9.278, 11.598, -1.64], [0.0, 2.32, -1.64], [-2.32, 6.959, 0.0], [2.32, 2.32, 0.0], [-2.32, 2.32, 0.0], [-6.959, 6.959, 0.0], [-6.959, 11.598, 0.0], [-2.32, 9.278, 1.64], [2.32, 4.639, 1.64], [-2.32, 4.639, 1.64], [-6.959, 9.278, 1.64], [-11.598, 9.278, 1.64], [0.0, 4.639, 3.28], [-9.278, 9.278, 3.28], [0.0, 0.0, 3.28], [-4.639, 4.639, 3.28], [-4.639, 9.278, 3.28], [0.0, 6.959, 4.92], [-9.278, 11.598, 4.92], [0.0, 2.32, 4.92], [-4.639, 6.959, 4.92], [-9.278, 6.959, 4.92], [2.423, 2.224, 6.507], [-6.95, 7.025, 6.601], [-6.954, 11.439, 6.52], [-2.457, 2.585, 6.556], [-2.332, 7.051, 6.582], [-11.68, 9.122, 8.061], [2.222, 4.704, 8.003], [-6.887, 9.265, 8.312], [-2.31, 9.335, 8.205], [-2.207, 4.837, 8.353], [-0.022, 2.351, 8.214], [-9.397, 13.833, 10.108], [-4.779, 9.07, 10.328], [-8.033, 7.62, 10.383], [0.208, 4.448, 10.485], [-3.586, 5.965, 10.638], [-11.07, 7.775, 10.657], [-11.564, 11.511, 10.936], [-6.412, 4.757, 11.147], [-1.826, 2.03, 11.557], [-8.854, 10.478, 12.139], [-1.134, 6.671, 12.49], [-9.273, 6.696, 12.895], [-4.502, 7.383, 13.193], [0.788, 1.71, 13.536], [-2.51, 4.146, 13.737], [1.39, 5.226, 14.057], [-9.743, 12.793, 14.11], [-6.651, 9.482, 14.098], [-6.938, 5.331, 14.297], [-10.572, 9.035, 14.278], [-1.608, 7.041, 15.721], [-7.334, 11.793, 16.284], [-8.182, 8.054, 16.4], [-4.789, 5.727, 16.584], [-4.539, 9.241, 16.497], [-10.958, 11.051, 16.583], [0.065, 3.911, 16.599], [-0.561, 0.561, 16.754], [-3.233, 2.668, 16.865], [0.801, 2.034, 19.566], [1.846, 5.514, 19.563], [-1.877, 4.7, 19.322], [-5.546, 3.544, 19.294], [-4.413, 7.33, 19.561], [-7.909, 6.203, 19.447], [-6.894, 9.788, 19.299], [-10.476, 8.746, 19.341], [-9.38, 12.326, 19.458], [-12.61, 9.172, 22.35], [2.349, 3.493, 22.368], [-1.295, 2.523, 22.335], [-0.322, 6.088, 22.29], [-3.912, 5.07, 22.287], [-2.836, 8.704, 22.319], [-6.473, 7.7, 22.33], [-10.066, 6.62, 22.316], [-9.0, 10.209, 22.342], [0.847, 2.025, 25.242], [1.837, 5.634, 25.178], [-1.786, 4.603, 25.201], [-5.378, 3.579, 25.21], [-4.347, 7.201, 25.209], [-7.912, 6.162, 25.254], [-6.881, 9.8, 25.282], [-10.5, 8.745, 25.234], [-9.478, 12.32, 25.244], [-0.714, 0.503, 28.068], [0.356, 4.116, 28.109], [-3.297, 3.077, 28.067], [-2.314, 6.715, 28.095], [-5.747, 5.77, 28.1], [-4.758, 9.258, 28.255], [-8.439, 8.266, 28.098], [-7.333, 12.009, 28.208], [-10.835, 10.854, 28.207]]}}], "notes_on_the_results": {"notes": ["in cell 1 the two interfaces together are rich in the semiconductor's anions, as the search could choose among a face's endings and add atoms; a real contact with fewer to draw on could have another barrier", "at electron barriers under 0.12 eV the Fermi level is inside r²SCAN's own conduction band, whose electrons may hold the barrier up", "in its cell the two crystals have mixed, so the interface isn't abrupt: the barrier there is that of the mixed layer found, and not of the contact's own crystal and face, and the interface energy includes the heat of that reaction, as far as this thin cell and short search let it go", "the search could add or remove atoms at the chemical potentials given, as if from a reservoir, and the interface energy includes what that gained; had the two crystals been their only source, with pure elements left over, the same cells would give −1.72 J/m², or less if those elements reacted in turn", "the calculated gap is 0.2 to 0.4 eV narrower than the measured one"]}, "run_times": ["structure search with the learned potential PET-MAD (151 atoms): 987 s on 16 vCPUs (AMD EPYC).", "r²SCAN relaxation in our DFT code (151 atoms): 232 s on 60 vCPUs (AMD EPYC).", "r²SCAN single point in our DFT code (151 atoms): 704 s on 60 vCPUs (AMD EPYC)."]}